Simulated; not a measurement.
{"formula": "K4Na2SbAs", "space_group": "P-6m2", "property": "lattice thermal conductivity", "of": {"temperature_K": 300}, "method": {"name": "the phonons' Boltzmann equation with three-phonon, four-phonon and isotope scattering, and wave-like tunnelling between branches, on forces from r²SCAN+rVV10", "program": "The DFT code, phono3py 4.13 and FourPhonon 1.3, with our own scripts for the force constants", "known_error": "In our test of r²SCAN near 300 K on 7 crystals with such strongly damped phonons, it was typically a factor of 1.4 from the measured value, and mostly too low."}, "notes": ["Sb and As are ordered here on sites with like surroundings, over which a real sample may mix them at random. The conductivity is the ordered model's. Scattering by disorder is left out, so the disordered alloy's may be several times lower, above all where it mixes unlike masses.", "The conductivity is a mean over directions, for the perfect lattice as it is at 0 K, whether or not that survives to this temperature.", "The force constants were fitted to the forces in 108 randomly displaced supercells, with Born charges found by perturbation theory with r²SCAN.", "The strongest bonds set the cubic forces' share, which says little of a loosely held atom.", "The carriers' medians are weighted by the heat that each mode carries, and that of the free path needn't be the product of the other two. These medians follow whichever modes still carry the heat, so more scattering can raise them.", "Branches are counted from the lowest at each wavevector.", "The phonons' mesh has 1,183 wavevectors, and a listed mode's share of the heat is that of all its equivalent wavevectors together. The modes nearest Γ also stand for the longer waves that the mesh misses, so their shares, and those of the lowest frequencies, depend on the mesh.", "Tunnelling between branches is in the conductivity, and is left out of the shares of the heat and of the medians.", "An element's sites are numbered in the order in which the structure lists them.", "Wavevectors q are in the reciprocal axes of the conventional cell.", "The values leave out spin–orbit coupling.", "The remaining notes are on the crystal's structure and ground state.", "Without spin–orbit coupling, a narrow gap in r²SCAN+rVV10 of a compound of Sb, Te, Hg or Tl can be too wide as well as too narrow.", "With spin–orbit coupling a gap in r²SCAN+rVV10 is usually too narrow, so it needn't be nearer the real one than the gap without."], "caution": "Some of these results are doubtful; see the notes after them.", "values": {"conductivity_W_per_m_K": 1.0, "conductivity_by_axis_W_per_m_K": {"a": 1.1, "b": 1.1, "c": 0.93}, "isotopically_pure_conductivity_W_per_m_K": 1.0, "conductivity_in_100_nm_grains_W_per_m_K": 0.83, "conductivity_by_axis_within_one_100_nm_grain_W_per_m_K": {"a": 0.87, "b": 0.87, "c": 0.75}, "frequency_below_which_heat_is_carried_in_100_nm_grains_cm-1": {"50%": 43, "90%": 99}, "percent_of_heat_by_the_lowest_three_branches_in_100_nm_grains": 58, "lattice_thermal_diffusivity_mm2_per_s": 0.85, "isochoric_heat_capacity_MJ_per_m3_K": 1.18, "heat_carriers": {"median_free_path_nm": 11, "median_speed_km_per_s": 1.9, "median_lifetime_ps": 5.1, "percent_of_heat_capacity_that_carries_half_the_heat": 1.3}, "frequency_below_which_heat_is_carried_cm-1": {"50%": 36, "90%": 94}, "percent_of_heat_by_frequency_cm-1": {"0 to 20": 20, "20 to 40": 33, "40 to 60": 21, "60 to 80": 10, "80 to 100": 8, "100 to 120": 4, "over 120": 4}, "percent_of_heat_by_branch": {"1": 24, "2": 20, "3": 21, "4": 7, "5": 8, "6": 3, "7 to 24": 17}, "modes_that_carry_the_most_heat": [{"branch": 3, "at": "q = (1/13, 0, 0)", "equivalent_wavevectors": 6, "frequency_cm-1": 21, "speed_km_per_s": 3.8, "lifetime_ps": 20, "percent_of_heat": 4.8}, {"branch": 3, "at": "q = (1/13, 0, 1/7)", "equivalent_wavevectors": 12, "frequency_cm-1": 25, "speed_km_per_s": 3.5, "lifetime_ps": 14, "percent_of_heat": 4.6}, {"branch": 1, "at": "q = (1/13, 0, 0)", "equivalent_wavevectors": 6, "frequency_cm-1": 10, "speed_km_per_s": 1.9, "lifetime_ps": 72, "percent_of_heat": 4.5}, {"branch": 1, "at": "q = (1/13, 0, 1/7)", "equivalent_wavevectors": 12, "frequency_cm-1": 15, "speed_km_per_s": 2.1, "lifetime_ps": 26, "percent_of_heat": 3.2}, {"branch": 2, "at": "q = (1/13, 0, 1/7)", "equivalent_wavevectors": 12, "frequency_cm-1": 16, "speed_km_per_s": 2.3, "lifetime_ps": 18, "percent_of_heat": 2.7}, {"branch": 2, "at": "q = (1/13, 0, 0)", "equivalent_wavevectors": 6, "frequency_cm-1": 12, "speed_km_per_s": 2.2, "lifetime_ps": 29, "percent_of_heat": 2.5}, {"branch": 2, "at": "q = (0, 0, 1/7)", "equivalent_wavevectors": 2, "frequency_cm-1": 9, "speed_km_per_s": 1.9, "lifetime_ps": 110, "percent_of_heat": 2.0}, {"branch": 1, "at": "q = (0, 0, 1/7)", "equivalent_wavevectors": 2, "frequency_cm-1": 9, "speed_km_per_s": 1.9, "lifetime_ps": 110, "percent_of_heat": 2.0}], "heat_capacity_weighted_anharmonic_linewidth_percent_of_frequency": 4.2, "cubic_forces_at_classical_thermal_displacements_percent_of_harmonic": 23, "four_phonon_percent_of_heat_carrying_phonons_scattering": 10, "tunnelling_percent_of_conductivity": 15}, "structure": {"cell": {"a": 5.449, "c": 10.658}, "sites": [["K", "2g", 0, 0, 0.3415], ["K", "2h", "1/3", "2/3", 0.1716], ["Na", "1e", "2/3", "1/3", 0], ["Na", "1f", "2/3", "1/3", 0.5], ["Sb", "1a", 0, 0, 0], ["As", "1d", "1/3", "2/3", 0.5]], "relaxed_in": "r²SCAN+rVV10", "starting_structure": "a calculated one from the Open Quantum Materials Database"}, "ground_state": {"method": "r²SCAN+rVV10", "program": "dft", "energy_above_hull_meV_per_atom": 7, "magnetic_order": "none"}, "notes_on_the_results": {"notes": ["The conductivity would be 10% higher without four-phonon scattering, and 1% lower in the relaxation-time approximation.", "Our own correction for the longest sound waves, which phono3py's mesh samples poorly, gives 10% of the conductivity.", "The grains' walls are taken to scatter every phonon. The conductivity in grains includes 0.15 W/(m K) of tunnelling, which was calculated again with the walls' scattering added to the modes' widths. The values by axis within one grain include tunnelling.", "Tunnelling isn't calculated again for the mean values without four-phonon scattering and with one isotope of each element, but is held at 0.15 W/(m K).", "By the fitted force constants, the lowest optical mode at Γ is 47 cm⁻¹, moving the atoms mostly perpendicular to c, with 35% of its kinetic energy on Sb, 33% on As, 19% on K (14% on K1) and 13% on Na; and the lowest mode of the waves that double the cell, at A, is 27 cm⁻¹, moving the atoms mostly perpendicular to c, with 59% of its kinetic energy on Sb, 31% on K (26% on K2) and 10% on Na (10% on Na1). Under 40 cm⁻¹ the fit can be off by tens of cm⁻¹, and can hide a weak instability. A mode can be low because its atoms are heavy, so these shares needn't show which atom is held most loosely.", "At 300 K its phonons are strongly damped. Heat then also shifts their frequencies, which is left out, and can change the value by a third or more.", "A separate calculation of its harmonic spectrum, by frozen waves, found no imaginary mode at its own wavevectors."]}, "run_times": {"this_property": ["Drawing of randomly displaced supercells: 1 s on 4 vCPUs (AMD EPYC).", "r²SCAN+rVV10 single point, 100 runs: from 5 s (32 atoms, 6 k-points) to 38 s (40 atoms, 12 k-points) on 16 vCPUs, summing to 24 min.", "r²SCAN+rVV10 single point, 12 runs (24 atoms, 2×2×2 k-mesh): 15 to 34 s each on 4 vCPUs (Intel Xeon), summing to 4.4 min.", "r²SCAN DFPT permittivity and Born charges with their ground state (8 atoms, 196 k-points, 405-point k-mesh for the density and further k-points of its own for the field's response): 1.8 min on 16 vCPUs (Intel Xeon).", "phono3py and FourPhonon, phonon Boltzmann transport with three-phonon scattering and randomly sampled four-phonon processes, after a fit of force constants to given forces (8 atoms, 1,183 three-phonon q-points): 89 s on 16 vCPUs (Intel Xeon).", "Together these used 7.5 vCPU-hours."]}}